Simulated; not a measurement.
{"material": "amorphous SiO₂/largely crystalline HfO₂ with an oxide layer of Bi, at 3.6×10¹⁴ cations/cm²", "family": "thinner and thicker dipole layers between amorphous silica and largely crystalline hafnia", "design": {"dopant": "Bi", "codopant": null, "share": 50, "cations": 4}, "added_cations_1e14_per_cm2": {"Bi": 3.63}, "method": "Learned potentials made this structure. NEP89 quenched the two films, and PET-MAD relaxed them, and then, with every mass set to 25 u, melted the middle of the stack at 5000 K, held it at 3200 K for 4.5 ps, cooled it to 1400 K in 9 ps and then to 100 K, and relaxed it. r²SCAN at 500 eV (PAW, Γ point, dipole correction) then relaxed it for up to 12 steps, towards 0.12 eV/Å. Atoms tagged 0 stayed where the potentials put them, and those tagged 2 moved as one body. The undoped stacks' and crystalline oxides' values were calculated beforehand in the DFT code, with the same PAW files. A threshold shift is the vacuum step of a blank, which is the same stack with a layer of HfO₂, less this stack's. The blank's layer has as many cations as this one. What HSE06 adds to the blank is taken from a blank with eight. No cell was tested for whether bonds still join the silica to the hafnia.", "check_against_measurements": "At this dose the method failed its check. With La, Al and Y, mean shifts from the blank were 0.165 V off, where predicting no shift gives 0.166, though the three came out in the measured order. From the stack with no layer, which wasn't the check's zero, they were 0.05 V off. The measured values were interpolated or scaled from other doses, and the other elements and quantities are unchecked at this one. No measured shift was compared for Bi.", "limits": "There is no silicon channel, gate metal or fixed charge, and the layer was put at the interface by hand. The potentials have no explicit long-range electrostatics. PET-MAD's energies favour large dipoles more than r²SCAN's do, so it probably exaggerates differences between layers. The slab's free faces can set its gap. The melt's height is fixed by an assumed volume for each oxide, which the added thickness mostly repeats.", "note": "This is one small glass. Its step scatters from glass to glass by 0.6 to 1.2 V, depending on the layer, so only the mean of many is a prediction. A state's shares are as the DFT code divides it among the atoms, and another division would give other shares.", "zero_of_the_shifts": "The blank only adds HfO₂ to HfO₂, which should shift nothing, yet its vacuum step lies 0.21 ± 0.05 V from that of the stack with no layer, for an unknown cause. So the zero of these shifts is unsure by about that much, and those from the blank were mostly more negative than the measured ones.", "threshold_shift_of_all_cells_V": {"mean": -0.483, "standard_error": 0.069, "cells": 128, "mean_from_the_stack_with_no_layer": -0.269}, "r2SCAN": {"vacuum_step_hafnia_less_silica_eV": -2.474, "slab_gap_eV": 2.789, "highest_filled_state_shares": {"O": 0.95, "Si": 0.05, "Hf": 0.0, "Bi": 0.0}, "lowest_empty_state_shares": {"O": 0.43, "Si": 0.01, "Hf": 0.07, "Bi": 0.5}, "threshold_shift_V": 0.772, "largest_force_left_eV_per_angstrom": 0.087, "dopants": {"Bi": {"effective_coordination_number": 3.18, "oxygen_bond_angstrom": 2.147, "share_of_its_oxygens_on_Si": 0.4, "share_of_its_oxygens_on_Hf": 0.6}}, "Si_O_Si_bridges": 45, "oxygens_on_one_Si": 7, "O_O_bonds": 0}, "structure_from_the_learned_potentials": {"cell_angstrom": [10.5, 10.5, 28.0], "elements": "O Si Si O O Si Si O O Si O O Si O O O O O Si O O O O O O O O O Si O O Si O O O Si Si O O O Si O O O Si O O Si O O Si Si Si O Si O O O O Si O O Si Si Si O Si Si O O O O O O Hf O Hf Hf O O O O Hf Hf O Hf O O O O O O Hf Hf O O Hf Hf O O Hf O O Hf Hf O O O O Hf Hf O O Hf O O Hf O O O O O Hf O O Hf O Hf O Hf O O O O Hf O O O Hf O O O O Hf O Bi O O O Bi Bi O O Bi", "tags": "0111010000010110100011110101010100000000111101111010001110010101110110011122112221212211122212112211221222211112112111221212121112222212112211211111111111", "positions_angstrom": [[0.079, 10.281, 7.668], [8.495, 1.948, 14.411], [7.767, 4.7, 11.221], [0.792, 3.748, 9.832], [1.404, 2.57, 7.465], [6.386, 3.6, 8.982], [5.028, 10.358, 7.033], [2.867, 2.865, 5.354], [10.083, 4.404, 7.688], [9.795, 4.608, 6.077], [2.537, 8.238, 8.437], [5.565, 2.132, 12.262], [1.362, 2.436, 5.843], [8.834, 8.081, 11.402], [4.375, 0.287, 10.869], [9.0, 10.304, 5.509], [7.037, 7.262, 9.523], [5.268, 10.115, 8.612], [1.043, 3.939, 8.264], [8.203, 4.44, 5.726], [8.72, 9.126, 9.055], [6.144, 5.175, 8.775], [0.777, 1.936, 12.022], [0.694, 8.749, 10.276], [4.459, 1.349, 6.729], [10.372, 10.036, 12.332], [0.972, 0.906, 5.453], [4.803, 7.972, 10.272], [0.024, 10.211, 6.031], [1.216, 4.559, 12.138], [4.045, 9.175, 6.5], [4.572, 1.923, 11.001], [6.815, 3.069, 7.509], [0.403, 8.743, 5.51], [2.076, 5.134, 7.87], [9.358, 0.05, 8.721], [3.682, 5.298, 8.091], [0.218, 3.483, 5.316], [10.279, 6.094, 5.627], [7.656, 1.917, 5.39], [5.613, 6.39, 9.884], [9.327, 5.246, 11.072], [7.749, 4.111, 12.742], [3.184, 2.692, 11.494], [0.621, 7.326, 6.25], [4.021, 5.665, 9.661], [9.015, 3.351, 15.057], [5.223, 9.546, 10.138], [6.745, 9.607, 10.769], [2.228, 7.192, 6.039], [10.36, 8.546, 11.671], [4.264, 2.882, 6.2], [7.805, 0.562, 6.254], [8.265, 0.832, 7.8], [9.979, 1.012, 11.768], [5.206, 2.64, 9.678], [7.608, 3.544, 10.087], [6.435, 10.212, 6.25], [4.238, 3.925, 7.458], [0.413, 5.029, 10.777], [4.31, 6.599, 7.338], [1.048, 6.329, 10.079], [3.308, 7.849, 7.048], [1.876, 3.056, 12.387], [1.155, 7.673, 9.134], [9.629, 0.856, 10.165], [7.058, 3.302, 5.938], [7.793, 8.484, 10.203], [6.365, 5.622, 11.269], [5.545, 3.432, 5.321], [0.199, 7.421, 7.834], [8.891, 1.563, 12.864], [0.557, 7.613, 12.8], [4.502, 0.269, 19.006], [4.265, 3.76, 21.158], [0.383, 3.763, 22.633], [5.785, 8.971, 18.482], [3.238, 7.056, 16.963], [5.68, 5.515, 20.675], [3.151, 5.51, 20.87], [2.825, 0.259, 22.681], [1.789, 7.316, 18.369], [6.929, 2.009, 22.259], [0.827, 5.456, 18.621], [8.402, 5.51, 20.87], [6.93, 9.009, 22.259], [5.143, 1.184, 16.724], [2.722, 2.151, 17.188], [10.072, 5.465, 17.007], [8.074, 7.259, 22.682], [5.634, 3.763, 22.63], [5.678, 2.013, 20.673], [1.898, 3.397, 15.97], [1.68, 9.008, 22.26], [1.498, 9.684, 16.747], [2.124, 5.199, 16.694], [1.68, 5.509, 22.261], [4.266, 7.26, 21.16], [7.04, 7.406, 18.398], [1.9, 3.841, 19.05], [1.679, 2.009, 22.258], [0.384, 0.263, 22.632], [9.834, 7.152, 19.01], [9.517, 3.76, 21.158], [9.516, 7.262, 21.159], [0.383, 7.265, 22.635], [0.429, 2.014, 20.675], [8.843, 0.73, 15.436], [0.269, 2.661, 16.844], [0.564, 9.107, 18.546], [5.797, 5.621, 18.437], [3.152, 9.009, 20.87], [2.118, 7.494, 15.207], [8.715, 7.022, 17.241], [8.075, 0.259, 22.681], [6.831, 2.054, 14.556], [8.405, 0.168, 17.345], [9.788, 3.73, 18.996], [2.824, 7.257, 22.683], [3.151, 2.012, 20.869], [9.844, 0.41, 18.89], [8.401, 9.011, 20.87], [3.263, 0.204, 17.298], [2.826, 3.759, 22.684], [1.89, 0.254, 18.879], [9.515, 0.261, 21.157], [5.161, 3.716, 18.846], [5.892, 1.839, 18.544], [7.036, 0.094, 18.881], [4.265, 0.261, 21.158], [5.633, 0.264, 22.631], [0.431, 5.515, 20.676], [8.402, 2.011, 20.869], [5.633, 7.263, 22.634], [1.0, 2.122, 18.721], [0.43, 9.013, 20.674], [9.473, 8.95, 17.299], [4.241, 8.869, 17.068], [6.93, 5.509, 22.26], [5.68, 9.013, 20.676], [4.512, 7.213, 19.011], [4.774, 5.869, 16.772], [8.076, 3.759, 22.683], [8.899, 3.715, 17.074], [7.519, 5.168, 17.353], [5.71, 0.05, 15.039], [6.838, 9.485, 16.617], [7.669, 2.205, 17.598], [2.17, 3.101, 14.012], [0.283, 6.26, 14.422], [5.905, 3.71, 13.513], [9.211, 7.247, 15.267], [3.415, 0.01, 15.102], [1.607, 9.504, 14.658]]}, "structure_after_r2SCAN": {"cell_angstrom": [10.5, 10.5, 28.0], "elements": "O Si Si O O Si Si O O Si O O Si O O O O O Si O O O O O O O O O Si O O Si O O O Si Si O O O Si O O O Si O O Si O O Si Si Si O Si O O O O Si O O Si Si Si O Si Si O O O O O O Hf O Hf Hf O O O O Hf Hf O Hf O O O O O O Hf Hf O O Hf Hf O O Hf O O Hf Hf O O O O Hf Hf O O Hf O O Hf O O O O O Hf O O Hf O Hf O Hf O O O O Hf O O O Hf O O O O Hf O Bi O O O Bi Bi O O Bi", "tags": "0111010000010110100011110101010100000000111101111010001110010101110110011122112221212211122212112211221222211112112111221212121112222212112211211111111111", "positions_angstrom": [[0.079, 10.281, 7.668], [8.722, 2.013, 14.108], [7.805, 4.758, 11.218], [0.763, 3.729, 9.822], [1.404, 2.57, 7.465], [6.451, 3.614, 8.977], [5.028, 10.358, 7.033], [2.867, 2.865, 5.354], [10.083, 4.404, 7.688], [9.795, 4.608, 6.077], [2.537, 8.238, 8.437], [5.529, 2.134, 12.276], [1.362, 2.436, 5.843], [8.836, 8.076, 11.414], [4.4, 0.272, 10.874], [9.0, 10.304, 5.509], [7.032, 7.28, 9.503], [5.268, 10.115, 8.612], [1.043, 3.939, 8.264], [8.203, 4.44, 5.726], [8.723, 9.138, 9.078], [6.155, 5.178, 8.771], [0.956, 1.85, 11.972], [0.674, 8.755, 10.225], [4.459, 1.349, 6.729], [10.393, 10.038, 12.286], [0.972, 0.906, 5.453], [4.809, 7.966, 10.292], [0.024, 10.211, 6.031], [1.277, 4.524, 12.06], [4.045, 9.175, 6.5], [4.643, 1.907, 10.937], [6.815, 3.069, 7.509], [0.403, 8.743, 5.51], [2.076, 5.134, 7.87], [9.358, 0.05, 8.721], [3.682, 5.298, 8.091], [0.218, 3.483, 5.316], [10.279, 6.094, 5.627], [7.656, 1.917, 5.39], [5.624, 6.385, 9.876], [9.372, 5.301, 11.089], [7.781, 4.186, 12.736], [3.241, 2.733, 11.187], [0.621, 7.326, 6.25], [4.038, 5.662, 9.661], [9.478, 3.297, 14.72], [5.232, 9.537, 10.126], [6.751, 9.598, 10.774], [2.228, 7.192, 6.039], [10.37, 8.549, 11.632], [4.264, 2.882, 6.2], [7.805, 0.562, 6.254], [8.265, 0.832, 7.8], [10.121, 1.006, 11.643], [5.349, 2.579, 9.648], [7.678, 3.614, 10.077], [6.435, 10.212, 6.25], [4.238, 3.925, 7.458], [0.428, 5.036, 10.732], [4.31, 6.599, 7.338], [1.09, 6.326, 10.055], [3.308, 7.849, 7.048], [2.018, 3.032, 12.186], [1.158, 7.674, 9.113], [9.76, 0.887, 10.069], [7.058, 3.302, 5.938], [7.8, 8.477, 10.206], [6.384, 5.654, 11.262], [5.545, 3.432, 5.321], [0.199, 7.421, 7.834], [8.956, 1.679, 12.537], [0.689, 7.611, 12.665], [5.046, 0.051, 18.575], [4.838, 3.544, 20.71], [0.956, 3.547, 22.185], [6.315, 8.774, 18.041], [3.791, 6.865, 16.5], [6.253, 5.299, 20.228], [3.724, 5.294, 20.422], [3.398, 0.042, 22.233], [2.335, 7.171, 17.911], [7.502, 1.793, 21.811], [1.381, 5.304, 18.18], [8.975, 5.294, 20.423], [7.502, 8.792, 21.811], [5.696, 0.967, 16.333], [3.251, 1.915, 16.736], [10.592, 5.3, 16.596], [8.647, 7.042, 22.234], [6.207, 3.547, 22.183], [6.251, 1.797, 20.225], [2.381, 3.261, 15.684], [2.253, 8.791, 21.812], [2.021, 9.548, 16.206], [2.644, 5.085, 16.33], [2.252, 5.293, 21.813], [4.839, 7.044, 20.712], [7.544, 7.192, 18.04], [2.412, 3.621, 18.501], [2.252, 1.793, 21.811], [0.957, 0.046, 22.184], [10.388, 6.97, 18.585], [10.09, 3.544, 20.711], [10.089, 7.045, 20.711], [0.956, 7.048, 22.187], [1.002, 1.798, 20.227], [9.033, 0.671, 15.004], [0.748, 2.433, 16.432], [1.123, 8.908, 18.059], [6.298, 5.401, 18.001], [3.725, 8.793, 20.423], [2.707, 7.318, 14.759], [9.17, 6.841, 16.867], [8.648, 0.042, 22.233], [7.092, 2.165, 14.391], [8.912, -0.044, 16.909], [10.34, 3.545, 18.593], [3.397, 7.04, 22.235], [3.724, 1.795, 20.422], [10.399, 0.212, 18.433], [8.974, 8.794, 20.423], [3.826, -0.011, 16.829], [3.398, 3.543, 22.236], [2.45, 0.006, 18.418], [10.088, 0.044, 20.71], [5.647, 3.503, 18.438], [6.431, 1.641, 18.117], [7.586, -0.119, 18.452], [4.838, 0.044, 20.71], [6.206, 0.048, 22.183], [1.004, 5.298, 20.228], [8.975, 1.795, 20.421], [6.206, 7.047, 22.186], [1.537, 1.86, 18.274], [1.003, 8.797, 20.227], [10.022, 8.75, 16.822], [4.774, 8.661, 16.641], [7.503, 5.293, 21.812], [6.253, 8.797, 20.228], [5.029, 6.985, 18.563], [5.324, 5.65, 16.3], [8.648, 3.543, 22.235], [9.416, 3.538, 16.74], [8.034, 4.963, 17.018], [6.327, -0.063, 14.588], [7.37, 9.241, 16.212], [8.222, 2.021, 17.266], [2.54, 3.065, 13.735], [0.632, 6.097, 14.147], [5.947, 3.732, 13.501], [9.417, 6.935, 14.886], [4.083, -0.184, 14.653], [2.295, 9.301, 14.114]]}, "run_times": ["melt and quench of 2 cells with the learned potential PET-MAD, 64 runs (154 atoms): 1,754 to 5,091 s each on 4 vCPUs (AMD EPYC, Intel Xeon).", "r²SCAN relaxation, 128 runs (154 atoms): 95 to 1,143 s each on 16 vCPUs (AMD EPYC, Intel Xeon).", "HSE06 single point, 4 runs (154 atoms): 344 to 1,081 s each on 16 vCPUs (AMD EPYC, Intel Xeon)."]}